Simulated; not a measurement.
{"formula": "Mg2InNbN4", "space_group": "Pmn2_1", "property": "effective masses", "method": {"name": "r²SCAN without spin–orbit coupling or phonons, as the bare bands' conductivity masses, averaged over each edge's carriers at 300 K", "program": "The DFT code and BoltzTraP2 26.3.1", "known_error": "In our tests against HSE06 with spin–orbit coupling, r²SCAN's mean masses were 8% off for the electrons of 12 semiconductors and 13% off for the holes of nine, which were mostly too light."}, "notes": ["A carrier's mass is the harmonic mean over directions.", "The distance to the next band is the least at one k-point, among the states within 0.1 eV of the edge.", "Coordinates of k are in the reciprocal axes of the conventional cell.", "The remaining notes are on the crystal's structure and ground state.", "The gap in r²SCAN is typically 20 to 30% too narrow, by our tests."], "values": {"electron_mass_mₑ": 1.3, "electron_masses_by_direction_mₑ": {"along a": 0.91, "along c": 1.3, "along b": 2.2}, "electron_density_of_states_mass_mₑ": 1.6, "effective_density_of_conduction_states_at_300_K_per_cm3": 4.9e+19, "conduction_bottom_at": "Γ", "distance_to_the_next_conduction_band_eV": 0.96, "hole_mass_mₑ": 2.9, "hole_masses_by_direction_mₑ": {"along a": 2.1, "along c": 2.9, "along b": 5.0}, "hole_density_of_states_mass_mₑ": 5.9, "effective_density_of_valence_states_at_300_K_per_cm3": 3.6e+20, "valence_top_at": "zone-boundary point k = (0, 0.5, 0)", "distance_to_the_next_valence_band_eV": 0.0}, "structure": {"cell": {"a": 6.859, "b": 5.931, "c": 5.389}, "sites": [["Mg", "4b", 0.2488, 0.1661, 0], ["In", "2a", 0, 0.3347, 0.4992], ["Nb", "2a", 0, 0.6707, 0.9949], ["N", "2a", 0, 0.3538, 0.0951], ["N", "2a", 0, 0.6785, 0.6355], ["N", "4b", 0.2335, 0.8289, 0.1095]], "relaxed_in": "r²SCAN", "starting_structure": "a calculated one from the Alexandria database"}, "ground_state": {"method": "r²SCAN", "program": "dft", "energy_above_hull_meV_per_atom": 34, "magnetic_order": "none"}, "run_times": {"this_property": ["r²SCAN single point with band energies, 2 runs (16 atoms, 48 k-points): 21 s (bands at 54 k-points) and 27 s (bands at 37 k-points) on 4 vCPUs (AMD EPYC).", "r²SCAN single point with band energies, 4 runs (16 atoms, 48 k-points): from 18 s (bands at 279 k-points) to 22 s (bands at 320 k-points) on 16 vCPUs (AMD EPYC), summing to 77 s.", "BoltzTraP2, band interpolation and Boltzmann transport (16 atoms, 7 bands, 585 irreducible k-points): 19 s on 4 vCPUs (AMD EPYC).", "Together these used 25 vCPU-minutes."]}}